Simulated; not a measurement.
{"fragment": "SiHBr3", "formula": "SiHBr3", "face": "tetragonal MoSi₂(110)", "about": "Part of a network of reactions for the thermal atomic layer deposition of MoSi2 on itself. The slab was cut from the crystal at rev-vdW-DF2's lattice (a = 3.215, c = 7.867 Å), and is 6.8 Å thick, with its lowest 50% of atoms held and Mo and Si outermost. In rev-vdW-DF2 its surface energy is 8% above that of the lowest face that was tried, (112), at chemical potentials midway between those of the film's equilibria with its two neighbouring solids. In rev-vdW-DF2's tests of this slab with Cl, CO and an adatom, a finer k-mesh than the energies' moved an energy of adsorption by up to 0.005 eV (0.2%), a wider cell (where the site was the same) by 0.007 eV (0.3%), and more held layers by 0.04 eV (2.1%), where the percentages are of those energies' mean size. The film is taken to be this form of the crystal, though it may grow in another, or be amorphous.", "method": "Plane-wave PAW DFT. rev-vdW-DF2 made the structures and vibrations, from starts that learned potentials proposed, and r²SCAN+rVV10, optB88-vdW and RPBE are single points on those structures. optB88-vdW is close kin to rev-vdW-DF2, so their agreement shows little, and RPBE has no dispersion, so it binds large fragments too weakly. A star marks what is adsorbed. Each fragment is alone in its cell on a clean face, where a film that grows is crowded and rough. Energies are electronic, with no zero-point energy unless they say so. The slab is Mo28Si56, with its lowest 42 atoms held, in a cell of 1.25 nm² by 25 Å, with a dipole correction. Its k-mesh is 2×2 shifted for structures and 3×3 for energies, which are extrapolated from a Gaussian smearing of 0.2 eV. Each energy had a search for lower electronic states. rev-vdW-DF2's also tested for a magnet, and the other methods have spin only where it found one. Free molecules and solids were relaxed in rev-vdW-DF2 too, in cells and meshes of their own, and each method has one cutoff for them and the slab. Atoms count as bonded within 1.22 times the sum of their covalent radii plus 0.1 Å, and hollows of different stacking aren't told apart. Wavenumbers are with the slab held still, so by the reduced mass the stretch of a bond to one of its atoms is too low, by up to about half where that atom is much the lighter.", "search": "The learned potential PET-MAD relaxed 112 starts, which were made by bringing the free molecule down onto the face, and as that could put its centre on the slab, 48 more that were docked. It then tried 64 changes to the lowest. Another learned potential relaxed 144 more starts. DFT relaxed 3 of the proposed structures.", "known_errors": ["Against 9 binding energies of H, O and small molecules on Ru, Rh and Ir, derived from measurements, the mean absolute error was 0.33 eV (29% of the mean size) in rev-vdW-DF2, 0.49 (43%) in r²SCAN+rVV10, 0.33 (29%) in optB88-vdW and 0.29 (25%) in RPBE. In rev-vdW-DF2, all of them were too strong. RPBE's error is mostly that of NH₃ and two alkanes, which it binds too weakly or not at all. In rev-vdW-DF2, 7 differences between them of over 0.2 eV (0.61 on average) were 25% off, and 100% had the right sign. So rev-vdW-DF2 missed our pass mark (0.2 eV and 25%, with differences under 50% off and 85% right in sign). Trends between faces are barely tested. No measured case had a halogen, a precursor or a large ligand, or was on Mo or a compound.", "A random 75 early fragments were searched again, about three times as hard and from another seed. In rev-vdW-DF2 that found a state over 0.1 eV lower (3% of a mean formation energy) in 6 of them, by at most 0.8 eV. The larger ones among them had had about 50 to 65 starts on PET-MAD, where later ones have 112."], "first_starts_that_became_something_else_on_PET-MAD": {"SiBr3* + H*": 14}, "adsorption_energy_eV": {"reaction": "SiHBr3(g) → SiHBr3*", "rev-vdW-DF2": -2.41, "r²SCAN+rVV10": -2.31, "optB88-vdW": -2.43, "RPBE": -0.92, "range": "1.51 eV, 75% of their mean size (0.12 eV without RPBE)", "signs": "agree"}, "formation_energy_eV": {"reaction": "3 HBr(g) + SiH4(g) → SiHBr3* + 3 H2(g)", "rev-vdW-DF2": -4.7, "r²SCAN+rVV10": -4.72, "optB88-vdW": -4.79, "RPBE": -2.98, "range": "1.81 eV, 42% of their mean size (0.09 eV without RPBE)", "signs": "agree"}, "desorption": {"about": "Whole, by detailed balance with an ideal gas, assuming that every collision sticks with no barrier, on 15 sites a nm². It may react sooner. The adsorbate's atoms vibrate harmonically on a rigid slab, with imaginary modes and those under 50 cm⁻¹ raised to that, which understates the entropy of what is loosely bound.", "°C": [200, 300, 400], "rev-vdW-DF2_zero_point_change_on_adsorbing_eV": -0.01, "free_energy_of_adsorption_at_10_Pa_eV": {"rev-vdW-DF2": [-1.1, -0.84, -0.58], "r²SCAN+rVV10": [-1.0, -0.74, -0.48], "optB88-vdW": [-1.12, -0.86, -0.6], "RPBE": [0.39, 0.65, 0.91]}, "log10_rate_constant_per_s": {"rev-vdW-DF2": [-8.0, -3.7, -0.7], "r²SCAN+rVV10": [-7.0, -2.9, 0.0], "optB88-vdW": [-8.2, -3.9, -0.9], "RPBE": [7.8, 9.4, 10.4], "range": [16.0, 13.3, 11.3], "range_without_RPBE": [1.2, 1.0, 0.9]}}, "in_rev-vdW-DF2": {"bonded": "Br to 1 Mo (×3); Si to 1 Si", "bonds_to_the_slab_Å": {"Br1–Mo(s)": [2.72], "Si2–Si(s)": [2.44], "Br4–Mo(s)": [2.7], "Br5–Mo(s)": [2.7]}, "own_bonds_Å": {"Br1–Si2": 2.46, "Si2–H3": 1.5, "Si2–Br4": 2.5, "Si2–Br5": 2.5}, "bader_charge_e": -0.77, "bader_charges_e": {"Br1": -0.54, "Si2": 1.44, "H3": -0.61, "Br4": -0.53, "Br5": -0.53}, "work_function_eV": {"clean": 4.45, "with_it": 4.72}, "d_band_centre_of_the_bonded_atoms_when_clean_eV": -0.11, "largest_move_of_a_slab_atom_Å": 0.22, "wavenumbers_cm-1": "36 40 44 74 80 121 125 134 137 247 257 287 710 741 2089", "poses_and_their_eV_above_it_on_the_structures_mesh": [["Br to 1 Mo (×3); Si to 1 Si", 0.0], ["Br to 1 Mo; Si to 1 Mo; H to 1 Mo", 0.24], ["Si to 1 Mo; H to 1 Mo; Br to 1 Mo", 0.32]], "structure_Å": "Br1 0.00 0.00 2.67; Si2 -2.42 0.46 2.67; H3 -2.46 0.47 4.16; Br4 -3.98 -1.49 2.63; Br5 -3.14 2.86 2.63; Mo(s) 0.15 -0.03 -0.05; Si(s) -2.47 0.47 0.22; Mo(s) -4.18 -1.54 -0.05; Mo(s) -3.31 2.99 -0.06"}, "run_times": ["a search for a fragment's poses with the learned potential PET-MAD (89 atoms): 753 s on 16 vCPUs (AMD EPYC).", "relaxations with a learned potential, and not DFT (89 atoms): 14 s on one shared H100.", "rev-vdW-DF2 relaxation of a slab, 4 runs (84 to 89 atoms): 23 to 85 s each on 16 vCPUs (AMD EPYC).", "rev-vdW-DF2 single point on a slab, with a search for lower electronic states, 3 runs (84 to 89 atoms): 23 to 313 s each on 16 vCPUs (AMD EPYC).", "r²SCAN+rVV10 single point on a slab, with a search for lower electronic states, 2 runs (84 to 89 atoms): 89 to 263 s each on 16 vCPUs (AMD EPYC, Intel Xeon).", "optB88-vdW single point on a slab, with a search for lower electronic states, 2 runs (84 to 89 atoms): 34 to 115 s each on 16 vCPUs (AMD EPYC, Intel Xeon).", "RPBE single point on a slab, with a search for lower electronic states, 2 runs (84 to 89 atoms): 34 to 37 s each on 16 vCPUs (AMD EPYC).", "rev-vdW-DF2 force constants of an adsorbate by finite differences in the DFT code (89 atoms): 496 s on 16 vCPUs (AMD EPYC)."]}